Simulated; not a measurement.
{"subject": "Segregation of Sb in place of Si to the (211) twin boundary of MoSi2 (C11b)", "series": ["Guests in place of Si at the (211) twin boundary of MoSi2 (C11b), in which the guest changes", "Sb in place of Si at the grain boundaries of MoSi2 (C11b), in which the boundary changes"], "method": "Plane-wave PAW r²SCAN, at a cutoff of 450 eV, with no spin–orbit coupling, zero-point energy or entropy. The periodic cell has 162 sites and one guest for every 0.85 nm² of the boundary, 8.4 Å from its images. Its size is fixed, and its second boundary, whose atoms are held, is 12.9 Å away. The learned potential PET-MAD proposed forms at the boundary from 46 starts. r²SCAN relaxed 6 of those forms, mostly the likeliest to be lowest. The perfect crystal, in a cell of 81 sites, was searched likewise. Throughout, the perfect crystal included, the guest replaces one Si atom. It may prefer another sort of site, which isn't compared here. A guest beside a vacancy wasn't tried, and a large one may lie lower there. Relaxations ran to 0.015 eV/Å, looser than the program's default, on 4 k-points with a Gaussian smearing of 0.25 eV. Each energy is a single point on 27 k-points, at a smearing of 0.15 eV, with a search for lower electronic states, extrapolated to no smearing. In those the program solves a few k-points and interpolates to the rest, which isn't its default, and the search's trials take a coarser mesh. The other cells' meshes are about as dense. The other methods are such single points on r²SCAN's lowest structures, scaled to their own volume of MoSi2: PBEsol (300 eV, lengths × 0.9978) and RPBE (300 eV, lengths × 1.0101). Neighbours are an element's atoms up to 1.25 times as far as its nearest. A segregation energy is a form's energy less that of the guest's lowest form in the perfect crystal, so a negative one means that the boundary binds it. The perfect crystal's lowest form was also relaxed in r²SCAN in a cell of 432 sites. That changes its lowest energy by -0.06 eV in r²SCAN, -0.06 eV in PBEsol and -0.06 eV in RPBE, and the segregation energies count from there. Whether the guest would dissolve or precipitate isn't tested.", "known_errors": "In our tests on 6 cases in conducting compounds, twice the area moved the lowest segregation energy by 0.03 eV on average (3% of the mean size, and at most 0.05 eV), and the change in the work of separation by 0.02 eV on average (2% of the mean size, and at most 0.03 eV). Harder searches on other potentials found a form over 0.05 eV lower, in the bulk or at the boundary, in 1 of 20 random cases, and on the faces in 1 of 20. The wider cells were of NiAl, RuAl and TiN, the searches were in those, ZrN and TaN, and neither had a silicide or an antisite. In MoSi2 and WSi2 a defect's energy can converge slowly with the cell's size. So a weak binding's sign may differ at a lower coverage. ", "lab_check": "Too few measurements could be compared to pass or fail our segregation energies in conducting compounds. Against the only one, a loosely measured free energy in NiAl, r²SCAN bound the guest too strongly, by 438% of the measured size.", "clean_boundary": {"method": "r²SCAN", "crystal": "C11b", "disorientation_deg": 42.11, "energy_J_m2": 1.551, "excess_volume_A": 0.22, "work_of_separation_J_m2": 3.24, "roomiest_hole_radius_A": 2.23, "roomiest_hole_radius_in_the_bulk_A": 1.73, "repeat_in_coincidence_cells": 1, "found_by": "A search of 886 trials on interatomic potentials, ranked by the learned PET-MAD, varied the grains' slide, the boundary's number of atoms and its repeat, at the crystal's composition. r²SCAN relaxed the lowest candidates, and this is the lowest of those that ended soundly, or the simplest that ties with it."}, "in_the_perfect_crystal": [{"form": "in place of Si", "r²SCAN": {"site_without_the_guest": {"neighbours": "9 Si at a mean 2.88 Å and 5 Mo at a mean 2.60 Å", "Voronoi_volume_A3": 13.4}, "guest_to_neighbours_A": {"Mo": [2.65, 2.67, 2.67, 2.67, 2.67], "Si": [2.69, 2.72, 2.72, 2.72, 2.72, 3.22, 3.22, 3.22, 3.22]}, "guest_Voronoi_volume_A3": 14.5, "largest_move_of_the_host_A": 0.11, "guest_Bader_charge_e": -0.04}}], "at_the_boundary": [{"form": "in place of Si, on the plane (the roomiest site)", "such_places_per_nm2": 3.51, "r²SCAN": {"site_without_the_guest": {"neighbours": "5 Si at a mean 2.67 Å and 6 Mo at a mean 2.85 Å", "Voronoi_volume_A3": 15.3}, "guest_to_neighbours_A": {"Si": [2.67, 2.78, 2.78, 2.81, 2.81, 3.18, 3.18], "Mo": [2.73, 2.74, 2.74, 2.76, 3.21, 3.21]}, "guest_Voronoi_volume_A3": 16.4, "largest_move_of_the_host_A": 0.19, "guest_Bader_charge_e": 0.0, "segregation_energy_eV": -0.99}}, {"form": "in place of Si, 2.5 Å from the plane", "such_places_per_nm2": 7.03, "r²SCAN": {"site_without_the_guest": {"neighbours": "8 Si at a mean 2.84 Å and 5 Mo at a mean 2.63 Å", "Voronoi_volume_A3": 13.9}, "guest_to_neighbours_A": {"Mo": [2.65, 2.65, 2.7, 2.73, 2.76], "Si": [2.69, 2.7, 2.73, 2.78, 2.81, 3.07, 3.22, 3.24, 3.28]}, "guest_Voronoi_volume_A3": 15.0, "largest_move_of_the_host_A": 0.12, "guest_Bader_charge_e": -0.05, "segregation_energy_eV": -0.26}}, {"form": "in place of Si, 1.2 Å from the plane", "such_places_per_nm2": 7.03, "r²SCAN": {"site_without_the_guest": {"neighbours": "7 Si at a mean 2.73 Å and 4 Mo at a mean 2.59 Å", "Voronoi_volume_A3": 13.9}, "guest_to_neighbours_A": {"Si": [2.5, 2.69, 2.73, 2.82, 2.85], "Mo": [2.63, 2.67, 2.68, 2.73]}, "guest_Voronoi_volume_A3": 15.6, "largest_move_of_the_host_A": 0.21, "guest_Bader_charge_e": -0.15, "segregation_energy_eV": -0.24}}, {"form": "in place of Si, 2.0 Å from the plane", "such_places_per_nm2": 7.03, "r²SCAN": {"site_without_the_guest": {"neighbours": "5 Si at a mean 2.57 Å and 5 Mo at a mean 2.61 Å", "Voronoi_volume_A3": 13.3}, "guest_to_neighbours_A": {"Si": [2.55, 2.7, 2.72, 2.74, 2.74], "Mo": [2.65, 2.66, 2.69, 2.71, 2.72]}, "guest_Voronoi_volume_A3": 14.9, "largest_move_of_the_host_A": 0.21, "guest_Bader_charge_e": -0.13, "segregation_energy_eV": 0.16}}, {"form": "in place of Si, 3.4 Å from the plane", "such_places_per_nm2": 7.03, "r²SCAN": {"site_without_the_guest": {"neighbours": "5 Si at a mean 2.58 Å and 5 Mo at a mean 2.60 Å", "Voronoi_volume_A3": 13.2}, "guest_to_neighbours_A": {"Mo": [2.64, 2.65, 2.66, 2.67, 2.68], "Si": [2.64, 2.68, 2.69, 2.7, 2.73, 3.21, 3.24, 3.24]}, "guest_Voronoi_volume_A3": 14.4, "largest_move_of_the_host_A": 0.2, "guest_Bader_charge_e": -0.06, "segregation_energy_eV": 0.17}}, {"form": "in place of Si, on the plane (the tightest site)", "such_places_per_nm2": 3.51, "r²SCAN": {"site_without_the_guest": {"neighbours": "5 Si at a mean 2.58 Å and 4 Mo at a mean 2.48 Å", "Voronoi_volume_A3": 13.2}, "guest_to_neighbours_A": {"Si": [2.55, 2.55, 2.7, 2.87, 2.87], "Mo": [2.57, 2.57, 2.59, 2.59]}, "guest_Voronoi_volume_A3": 15.0, "largest_move_of_the_host_A": 0.16, "guest_Bader_charge_e": -0.16, "segregation_energy_eV": 0.79}}], "lowest_form": {"segregation_energy_eV": {"r²SCAN": -0.99, "PBEsol": -1.01, "RPBE": -1.03}, "agreement": "The methods agree on the sign. In r²SCAN, PBEsol and RPBE the boundary binds the guest. They span 0.04 eV, or 4% of the largest."}, "cohesion": {"method": "The cell is parted at the weakest cut that was found for the clean boundary (others may be as weak) by 13 Å of vacuum, with a dipole correction, and relaxed. The change in the work of separation is the guest's energy on the faces less that in its lowest form at the boundary (Rice and Wang's measure), so a positive one strengthens it and a negative one embrittles it. This is ideal brittle parting, with no plasticity, and it matters only as far as the guest gathers there. r²SCAN relaxed 3 of the potential's forms on the faces.", "lab_check": "Too few measurements could be compared to pass or fail our changes to cohesion in conducting compounds. r²SCAN had the right sign for 0 of 2 guests that mechanical tests find to strengthen NiAl's boundaries, or for 2 of 2 with the guest left where the cut finds it. No other compound was checked.", "with_the_guest_in_its_lowest_form_on_or_just_under_either_face": {"form": "in place of Si, 0.5 Å beyond the outermost plane of a face that ends in Mo and Si", "r²SCAN": {"site_without_the_guest": {"neighbours": "3 Si at a mean 2.68 Å and 3 Mo at a mean 2.57 Å"}, "guest_off_that_site_A": 0.52, "guest_to_neighbours_A": {"Mo": [2.73, 2.8, 2.92], "Si": [2.76, 2.95]}, "largest_move_of_the_host_A": 0.06, "guest_Bader_charge_e": -0.23, "change_in_work_function_eV": -0.08, "segregation_energy_eV": -3.01}, "change_in_work_of_separation_eV_per_guest": {"r²SCAN": -2.02, "PBEsol": -1.8, "RPBE": -1.83}, "at_this_coverage": {"r²SCAN": {"J_m2": -0.38, "percent_of_the_clean_work": -11.7}}, "agreement": "The methods agree on the sign. In r²SCAN, PBEsol and RPBE it lowers the work of separation of the boundary. They span 0.22 eV, or 11% of the largest."}, "with_the_guest_left_where_that_cut_finds_it": {"form": "in place of Si, 0.4 Å beyond the outermost plane of a face that ends in Mo and Si", "r²SCAN": {"site_without_the_guest": {"neighbours": "4 Si at a mean 2.55 Å and 4 Mo at a mean 2.60 Å"}, "guest_off_that_site_A": 1.36, "guest_to_neighbours_A": {"Si": [2.72, 2.93, 2.95], "Mo": [2.92, 2.96, 3.02]}, "largest_move_of_the_host_A": 0.12, "guest_Bader_charge_e": -0.09, "change_in_work_function_eV": 0.09, "segregation_energy_eV": -2.17}, "change_in_work_of_separation_eV_per_guest": {"r²SCAN": -1.18, "PBEsol": -0.94, "RPBE": -1.08}, "at_this_coverage": {"r²SCAN": {"J_m2": -0.22, "percent_of_the_clean_work": -6.8}}, "agreement": "The methods agree on the sign. In r²SCAN, PBEsol and RPBE it lowers the work of this parting, which isn't the easiest. They span 0.24 eV, or 20% of the largest."}}, "structure": {"about": "The lowest form at the boundary, relaxed in r²SCAN, in Å, from the guest outwards. The boundary is normal to z.", "cell": [[9.307, 3.974, 0.0], [-2.864, 7.948, 0.0], [0.0, 0.0, 25.791]], "atoms": "Sb 0.00 0.00 0.00; Si 2.33 -1.29 0.00; Mo 2.43 1.26 0.00; Mo -1.94 1.08 -1.60; Mo -1.94 1.08 1.60; Mo 0.25 -2.75 0.00; Si -1.95 -1.56 1.21; Si -1.95 -1.56 -1.21; Si 0.30 2.52 1.21; Si 0.30 2.52 -1.22; Si 0.96 -1.77 -2.46; Si 0.96 -1.77 2.46; Mo 0.99 0.83 2.94; Mo 0.99 0.83 -2.94; Si -1.15 -0.57 -3.42; Si -1.15 -0.57 3.42; Si 3.13 -0.31 2.02; Si 3.13 -0.31 -2.02; Si -2.86 2.74 0.00; Mo -1.16 -3.15 -2.95; Mo -1.16 -3.15 2.95; Si -1.17 1.96 -3.86; Si -1.17 1.96 3.86; Si -2.20 -3.95 0.00; Si -4.05 -0.30 2.02; Si -4.05 -0.30 -2.02; Si 3.10 2.23 -2.45; Si 3.10 2.23 2.45; Si 2.12 4.01 0.00; Mo 3.14 -2.92 1.59; Mo 3.14 -2.92 -1.59; Si -1.88 3.67 -2.00; Si -1.88 3.67 2.00; Si 1.01 3.40 3.44; Si 1.01 3.40 -3.44; Mo -4.82 1.26 0.00; Si 4.34 2.74 0.00; Si 1.70 -0.84 4.84; Si 1.70 -0.84 -4.84; Mo -4.06 -2.93 1.58; Mo -4.06 -2.93 -1.58; Si -4.07 2.23 -2.47; Si -4.07 2.23 2.47; Si -3.32 -2.01 3.86; Si -3.32 -2.01 -3.86; Mo -3.31 0.57 4.35; Mo -3.31 0.57 -4.35; Si 5.32 -1.53 1.24; Si 5.32 -1.53 -1.24; Si -0.46 -2.28 5.26; Si -0.46 -2.28 -5.26; Mo 1.70 -3.40 4.34; Mo 1.70 -3.40 -4.34; Mo -0.45 0.30 -5.75; Mo -0.45 0.30 5.75; Si 1.69 1.69 5.26; Si 1.69 1.69 -5.26; Si 3.85 -2.01 3.87; Si 3.85 -2.01 -3.87; Mo 3.85 0.57 4.34; Mo 3.85 0.57 -4.34; Mo 3.15 4.80 2.96; Mo 3.15 4.80 -2.96; Si -3.29 -4.54 3.44; Si -3.29 -4.54 -3.44; Si -3.31 3.13 -4.84; Si -3.31 3.13 4.84; Si -2.59 -1.09 -6.22; Si -2.59 -1.09 6.22; Si -0.45 2.88 -6.22; Si -0.45 2.88 6.22; Si 3.85 3.13 4.84; Si 3.85 3.13 -4.84; Mo -2.60 -3.67 5.76; Mo -2.60 -3.67 -5.76; Si -2.60 1.44 6.69; Si -2.60 1.44 -6.69; Mo 1.70 4.28 -5.76; Mo 1.70 4.28 5.76; Si 2.42 -2.53 6.69; Mo 2.42 0.04 -7.15; Si 2.41 -2.53 -6.69; Mo 2.42 0.05 7.15; Si 0.28 -1.35 7.65; Si 0.28 -1.35 -7.65; Si -5.46 1.70 5.27; Si -5.46 1.70 -5.27; Si 4.57 -1.09 -6.23; Si 4.57 -1.09 6.23; Mo 0.27 -3.93 -7.15; Mo 0.27 -3.93 7.15; Si 0.26 1.19 -8.07; Si 0.26 1.19 8.07; Si 4.56 1.44 -6.69; Si 4.56 1.44 6.69; Si 2.43 2.63 7.65; Si 2.42 2.63 -7.65; Mo -4.74 0.05 7.15; Mo -4.74 0.04 -7.15; Si -1.88 -2.78 8.07; Si -1.88 -2.78 -8.07; Mo -1.88 -0.22 -8.57; Mo -1.88 -0.22 8.57; Mo 0.27 3.75 -8.57; Mo 0.27 3.75 8.57; Si -1.87 -5.32 7.65; Si -1.87 -5.32 -7.65; Si -1.87 2.36 -9.05; Si -1.87 2.36 9.05; Si 3.14 -1.61 -9.05; Si 3.14 -1.61 9.05; Si 2.41 5.16 -8.08; Si 2.41 5.16 8.08; Si 0.96 -3.06 9.48; Si 0.96 -3.06 -9.48; Mo 0.98 -0.48 -9.95; Mo 0.98 -0.48 9.95; Si 3.11 0.91 9.48; Si 3.11 0.91 -9.48; Si -4.02 -1.61 9.05; Si -4.02 -1.61 -9.05; Mo 5.28 -0.22 -8.57; Mo 5.28 -0.22 8.57; Si -4.05 0.91 9.48; Si -4.05 0.91 -9.48; Si -1.13 -1.88 10.45; Si -1.13 -1.88 -10.45; Si 1.02 2.09 10.45; Si 1.02 2.09 -10.45; Mo -1.17 -4.45 -9.95; Mo -1.17 -4.45 9.95; Si -1.16 0.65 -10.90; Si -1.16 0.65 10.90; Mo 3.12 3.50 -9.95; Mo 3.12 3.50 9.96; Mo -3.30 -0.72 -11.33; Mo -3.30 -0.72 11.33; Mo -1.15 3.25 -11.33; Mo -1.15 3.25 11.33; Si -3.30 -3.32 -10.90; Si -3.30 -3.32 10.90; Si 0.99 4.63 -10.90; Si 0.99 4.63 10.90; Si 1.68 -2.11 -11.67; Si 1.68 -2.11 11.67; Mo 3.86 -0.72 -11.33; Mo 3.86 -0.72 11.33; Si 6.03 -1.88 -10.46; Si 6.03 -1.88 10.46; Si -3.34 1.87 -11.67; Si -3.34 1.87 11.67; Si 3.82 1.87 -11.67; Si 3.82 1.87 11.67; Mo -0.37 -0.91 -12.90; Si -0.18 1.58 -12.90; Si 2.03 0.30 -12.90; Si -2.33 -2.39 -12.90; Mo 1.78 3.06 -12.90; Si -0.12 -3.67 -12.90; Si -5.13 0.30 -12.90; Si 4.83 -2.39 -12.90; Mo -2.51 -4.88 -12.90"}, "run_times": ["relaxations with the learned potential PET-MAD, which propose the guest's sites, 3 runs (81 to 162 atoms): 28 to 259 s each on 16 vCPUs (AMD EPYC, Intel Xeon).", "r²SCAN relaxation, 16 runs (81 to 162 atoms): 65 to 1,015 s each on 8 vCPUs (AMD EPYC, Intel Xeon).", "r²SCAN single point, with a search for lower electronic states, in the DFT code, 4 runs (81 atoms): 207 to 302 s each on 8 vCPUs (AMD EPYC).", "PBEsol stresses of the perfect crystal, for its lattice, in the DFT code (3 atoms): 20 s on 16 vCPUs (AMD EPYC).", "PBEsol single point, with a search for lower electronic states, in the DFT code, 4 runs (81 atoms): 78 to 132 s each on 8 vCPUs (AMD EPYC).", "RPBE stresses of the perfect crystal, for its lattice, in the DFT code (3 atoms): 19 s on 16 vCPUs (AMD EPYC).", "RPBE single point, with a search for lower electronic states, in the DFT code, 4 runs (81 atoms): 90 to 111 s each on 8 vCPUs (AMD EPYC).", "r²SCAN single point, with a search for lower electronic states, in the DFT code, 2 runs (162 atoms): 27 to 47 s each on one H200.", "r²SCAN single point, with a search for lower electronic states, in the DFT code, 8 runs (162 atoms): 368 to 2,221 s each on 16 vCPUs (AMD EPYC, Intel Xeon).", "PBEsol single point, with a search for lower electronic states, in the DFT code, 3 runs (162 atoms): 268 to 1,010 s each on 16 vCPUs (AMD EPYC 9755, Intel Xeon, Intel Xeon 6975P-C).", "PBEsol single point, with a search for lower electronic states, in the DFT code, 2 runs (162 atoms): 14 to 18 s each on one H200.", "RPBE single point, with a search for lower electronic states, in the DFT code, 3 runs (162 atoms): 168 to 945 s each on 16 vCPUs (AMD EPYC, Intel Xeon).", "RPBE single point, with a search for lower electronic states, in the DFT code, 3 runs (162 to 432 atoms): 17 to 32 s each on one H100.", "RPBE single point, with a search for lower electronic states, in the DFT code (162 atoms): 22 s on one H200.", "rev-vdW-DF2 stresses of the perfect crystal, for its lattice, in the DFT code (3 atoms): 36 s on 16 vCPUs (Intel Xeon).", "rev-vdW-DF2 single point, with a search for lower electronic states, in the DFT code, 2 runs (81 atoms): 112 to 117 s each on 8 vCPUs (AMD EPYC).", "r²SCAN relaxation (432 atoms): 17 s on one H100.", "r²SCAN single point, with a search for lower electronic states, in the DFT code, 2 runs (432 atoms): 45 to 69 s each on one H100.", "PBEsol single point, with a search for lower electronic states, in the DFT code, 2 runs (432 atoms): 20 to 35 s each on one H100.", "rev-vdW-DF2 single point, with a search for lower electronic states, in the DFT code, 2 runs (432 atoms): 22 to 34 s each on one H100."]}